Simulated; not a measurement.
{"formula": "BaSr2CrO5", "space_group": "I4/mcm", "property": "relaxed structure and formation energy", "method": {"name": "r²SCAN+U (U = 1 eV on Cr)", "program": "dft", "known_error": "On oxides and halides with a U in our tests, it missed measured formation enthalpies by 0.03 eV per atom and volumes by 1% on average. Its competing phases and elements may have used any of our builds. Put on one zero, their energies agreed within 0.13 meV per atom in nine of ten, but about one magnetic run in fifty ended in another state."}, "notes": ["A learned potential took the relaxation's first steps, and DFT finished it. No distortion of lower symmetry was looked for, except any that an order of spins or orbitals brings, so the crystal may be unstable against one.", "The hull is built from a list of measured and predicted phases of these elements, in the same method. Most of those were relaxed by a learned potential and then loosely by DFT, which in a few left the potential's cell as it was.", "The energies of the metals with a U, and of O₂, F₂ and Cl₂, each have a shift that is fitted to measured formation enthalpies.", "A label such as O1 counts that element's sites, in the structure's order.", "The formation energy is relative to bcc Ba, fcc Sr (ferromagnetic in r²SCAN, unlike the real metal; the moments lower that metal by about 8 meV per Sr atom), Cr's fitted energy and O₂'s fitted energy.", "Our list of phases has no other structure of this formula, so none was compared.", "In our tests on oxides, the gap in r²SCAN with a U missed measured ones by 0.5 eV on average, and was about as often too wide as too narrow.", "r²SCAN+U can choose the wrong magnetic order, or give one to a crystal that really has none."], "caution": "Some of these results are doubtful; see the notes after them.", "structure": {"cell": {"a": 7.003, "c": 11.361}, "sites": [["Ba", "4a", 0, 0, 0.25], ["Sr", "8h", 0.1812, 0.6812, 0], ["Cr", "4b", 0, 0.5, 0.25], ["O", "4c", 0, 0, 0], ["O", "16l", 0.1371, 0.6371, 0.3493]], "relaxed_in": "r²SCAN+U (U = 1 eV on Cr)", "before_relaxation": {"source": "a calculated one from the Alexandria database", "space_group": "I4/mcm", "cell": {"a": 7.09, "c": 11.53}, "sites": [["Ba", "4a", 0, 0, 0.25], ["Sr", "8h", 0.183, 0.683, 0], ["Cr", "4b", 0, 0.5, 0.25], ["O", "4c", 0, 0, 0], ["O", "16l", 0.1379, 0.6379, 0.3496]]}}, "values": {"formation_energy_eV_per_atom": -2.848, "energy_above_hull_meV_per_atom": 0, "band_gap_eV": 1.84, "gap_is_direct": false, "least_direct_gap_eV": 1.89, "density_g_per_cm3": 5.3, "volume_Å3_per_atom": 15.48, "magnetic_order": "antiferromagnetic", "kind_of_order_is_decided_in_this_method": false, "net_moment_μB_per_formula_unit": 0.0, "dimensions_of_bonding": 3, "is_polar": false, "nearest_neighbours_Å": {"Cr–O": 1.76, "Sr–O": 2.48, "Ba–O": 2.84}, "neighbours": {"Ba": "10 O (2 at 2.84 and 8 at 2.94 Å)", "Sr": "8 O (2 at 2.48, 2 at 2.57 and 4 at 2.83 Å)", "Cr": "4 O at 1.76 Å [CrO₄ tetrahedron, angles 101 to 114°]", "O1": "4 Sr at 2.57 Å and 2 Ba at 2.84 Å", "O2": "1 Cr at 1.76 Å, 3 Sr (1 at 2.48 and 2 at 2.83 Å) and 2 Ba at 2.94 Å"}, "shortest_distances_of_other_pairs_Å": {"Sr–Cr": 3.36, "Ba–Cr": 3.5, "Sr–Sr": 3.59, "Ba–Sr": 3.83}, "lowest_mixture_of_other_formulas": [{"formula": "Ba2CrO4", "space_group": "Pnma", "share_of_atoms": 0.389, "formation_energy_eV_per_atom": -2.773, "structure_is_from": "the Materials Project"}, {"formula": "Sr2CrO4", "space_group": "Pna2_1", "share_of_atoms": 0.389, "formation_energy_eV_per_atom": -2.801, "structure_is_from": "the Materials Project"}, {"formula": "SrO", "space_group": "Fm-3m", "share_of_atoms": 0.222, "formation_energy_eV_per_atom": -3.05, "structure_is_from": "the Materials Project"}], "energy_above_that_mixture_meV_per_atom": -3}, "notes_on_the_results": {"notes": ["The lowest orders that were compared lie within 1 meV per magnetic atom of each other, so in this method the crystal would order only below about 10 K, if at all, unless other pairs of spins couple more strongly.", "Through its 10 O, Ba shares faces with 8 Sr, edges with 4 Ba and 4 Cr, and corners with 2 Ba and 8 Sr. Through its 8 O, Sr shares faces with 4 Ba and 5 Sr, edges with 2 Cr, and corners with 4 Ba, 2 Sr and 2 Cr. Through its 4 O, Cr shares edges with 4 Ba and 4 Sr, and corners with 4 Sr.", "The magnetic order is undecided, since the lowest states are too close to rank with confidence.", "The gap depends on the order: in r²SCAN+U and on the same k-points, another state, with a net moment of 2.0 μB per formula unit, has a gap that is 0.34 eV narrower.", "Occupations of the d shells' natural orbitals, out of 1 for each spin, with U = 1 eV on Cr: Cr, majority 0.98, 0.97, 0.37 × 2, 0.35 and minority 0.32 × 2, 0.29, 0.21 × 2.", "The electrons with a U may settle in several states, and this is the lowest that a search found in this cell.", "The band gap is indirect, from the zone-boundary point k = (0.5, 0.5, 0.5) to the zone-boundary point k = (0, 0, 1). The least direct gap lies at the zone-boundary point k = (0, 0, 1). Here k is in the reciprocal axes of the conventional cell."]}, "run_times": {"relaxation_and_ground_state": ["The learned potential PET-OMat, first guess at the structure, which DFT may not use (18 atoms): 10 s on 4 vCPUs (AMD EPYC).", "r²SCAN+U single point, 15 runs: from 8 s (18 atoms, 3×3×3 k-mesh, light settings) to 42 s (18 atoms, 128 k-points, spin-polarised) on 4 vCPUs (AMD EPYC), summing to 4.5 min.", "r²SCAN+U single point (36 atoms, 16 k-points, spin-polarised, light settings): 11 s on 16 vCPUs (AMD EPYC).", "r²SCAN+U search for the lowest filling of the orbitals, 2 runs (18 atoms, 2×2×2 k-mesh, spin-polarised, light settings): 12 to 22 s each on 4 vCPUs (AMD EPYC).", "r²SCAN+U relaxation (18 atoms, 32 k-points, spin-polarised, 6 steps): 9 s on 16 vCPUs (AMD EPYC).", "r²SCAN+U single point with band energies, 3 runs (18 atoms, 128 k-points, spin-polarised): from 14 s (bands at 42 k-points) to 17 s (bands at 20 k-points) on 16 vCPUs (AMD EPYC), summing to 45 s.", "Together these used 38 vCPU-minutes."]}}